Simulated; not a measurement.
{"property": "charge levels of a point defect", "host": "4H-SiC", "formula": "SiC", "space_group": "P6_3mc", "defect": "Ti on a site of Si", "symbol": "Ti_Si", "method": "The defects' values and the gaps are calculated by DFT, and not measured. The main ones are the hybrid HSE06's, with r²SCAN's beside them where those were obtained. The program is the DFT code, a plane-wave PAW code, at 420 eV, with one mean-value k-point in each supercell. In every functional the cell is held at r²SCAN's lattice, and the host's sites and the distances between them are r²SCAN's. At each charge r²SCAN relaxed many starts in the small cell (sites, bonds made or broken, spins and random moves), and the best of those in the main cell. HSE06 then relaxed the best few at the charges that might be stable, with further starts where a carrier might settle on one atom. In the main cell the lowest states' energies add r²SCAN's change from that k-point to a 2×2×2 mesh. Charged cells have Kumagai and Oba's correction (Phys. Rev. B 89, 195205), by our own code, with the static permittivity. Band edges are the perfect crystal's in the same functional, a hybrid's from a coarse mesh plus r²SCAN's change to a fine one, and they aren't shifted to the measured gap. As a check of the size, r²SCAN's lowest structures were relaxed again in the large cell. There is no spin–orbit coupling, dispersion term or vibrational energy. Each run's spin is collinear and fixed. Open shells with no net spin were tried only on dangling bonds in a covalent crystal, or where some moments had turned over by themselves. Holes on separate anions were mostly tried only with parallel spins, so their net spin is undecided.", "known_error": "Against 60 measured levels of pairs, most of them in Si and none a deep one in an oxide, this method's HSE06 missed by 0.09 eV on average and by at most 0.42, so close levels or spins may be in the wrong order, and 14 of the 60 came out metastable or at or beyond a band's edge. Against 18 measured binding energies HSE06 missed by 0.21 eV on average and by at most 0.74, nearly always binding too strongly. Other functionals' values weren't checked against measurements. Levels in wide-gap oxides and nitrides are probably less sure, since they move with the share of exact exchange. The large cell moved about 95% of r²SCAN's levels and bindings by 0.09 eV or less, though it tends to move a layered host's further. Searching 61 defects again, with three times the random moves, found a lower state in HSE06 for 5 of them, by 0.2 to 0.5 eV, and at 7 of 183 stable charges.", "definitions": "Each charge has the lowest sites, shape and spin that were found for it, so a level may join states on unlike sites. Levels are thermodynamic. Stable charges, structures and unlabelled values are HSE06's. A level at or just beyond an edge is of a localised state, and may lie inside the real gap, above all where HSE06's is too narrow. Another functional's values are for the same charges, from its own valence band, and may lie outside its own gap. They're left out where no such state was obtained in it, or its lowest isn't counted. A state isn't counted if a carrier has over 30% of its weight spread on the far half of the atoms, so shallow, hydrogen-like levels are missing, and such a donor or acceptor shows as charged across the gap. Nor is one in which the host breaks down at an extreme charge, by joining its anions with more holes than the parts bring or by further atoms leaving their sites, though most that have a milder charge's shape do count, as do most pairs with v_O at +2. Such states weren't searched in full. A state's energy is its cell's less the perfect cell's, with its electrons exchanged at the valence band's top and no reservoir for its atoms. Its nearest atoms are in Å from its middle. An atom's moment is the spin in its share of the cell, which can be a neighbour's dangling bond's. A small v is a vacancy.", "notes_with_values_in_HSE06_unless_they_name_another_method": [], "band_gap_eV": {"HSE06": 3.14, "r2SCAN": 2.6}, "stable_charges_in_HSE06": [0, -1], "charge_transition_levels": [{"transition": "(0/-1)", "above_valence_band_eV": {"HSE06": 3.02, "r2SCAN": 2.75, "r2SCAN_in_the_large_cell": 2.72}, "below_conduction_band_in_HSE06_eV": 0.12}], "states": [{"method": "HSE06, with r²SCAN's change to the finer mesh in its energy", "charge": 0, "stable_for_fermi_levels_eV": [0.0, 3.02], "net_spin_μB": 0, "structure": "One Ti lies on a 4-fold site of Si, with 4 C at 1.99 to 2.02 Å.", "energy_eV": {"HSE06": -1861.722}, "of_which_Kumagai_Oba_correction_eV": 0, "nearest_atoms": ["Ti 0.00 0.00 0.00", "C 1.64 -0.95 -0.61", "C 0.00 1.90 -0.61", "C -1.65 -0.95 -0.61", "C 0.00 0.00 2.02"], "next_state_found": {"method": "HSE06, with r²SCAN's change to the finer mesh in its energy", "higher_by_eV": {"HSE06": 0.1}, "net_spin_μB": 0, "structure": "One Ti lies on a 4-fold site of Si, with 4 C at 1.99 to 2.00 Å."}}, {"method": "HSE06, with r²SCAN's change to the finer mesh in its energy", "charge": -1, "stable_for_fermi_levels_eV": [3.02, 3.14], "net_spin_μB": 1, "structure": "One Ti lies on a 4-fold site of Si, with 4 C at 2.02 to 2.11 Å. Its largest moments, in μB, are 0.81 on Ti.", "energy_eV": {"HSE06": -1858.707}, "of_which_Kumagai_Oba_correction_eV": 0.106, "nearest_atoms": ["Ti 0.00 0.00 0.00", "C -1.69 0.96 -0.55", "C 1.74 0.94 -0.56", "C 0.04 -1.98 -0.56", "C 0.02 -0.02 2.11"], "next_state_found": {"method": "HSE06, with r²SCAN's change to the finer mesh in its energy", "higher_by_eV": {"HSE06": 0.13}, "net_spin_μB": 1, "structure": "One Ti lies on a 4-fold site of Si, with 4 C at 2.05 Å. Its largest moments, in μB, are 0.79 on Ti."}}, {"method": "HSE06, with r²SCAN's change to the finer mesh in its energy", "charge": -2, "stable_for_fermi_levels_eV": null, "net_spin_μB": 0, "structure": "One Ti lies on a 4-fold site of Si, with 4 C at 2.01 to 2.07 Å.", "energy_eV": {"HSE06": -1854.675}, "of_which_Kumagai_Oba_correction_eV": 0.449}], "search": {"charges_tried": [-2, -1, 0, 1, 2], "r2SCAN_relaxations_in_the_small_cell": 317, "r2SCAN_relaxations_in_the_main_cell": 9, "HSE06_relaxations": 5}, "host_crystal": {"lattice": "relaxed in r²SCAN", "primitive_cell_Å": ["3.0775 0.0000 0.0000", "-1.5388 2.6652 0.0000", "0.0000 0.0000 10.0765"], "atoms_Å": ["Si 0.0000 0.0000 10.0762", "Si 0.0000 0.0000 5.0380", "Si 0.0000 1.7768 2.5194", "Si 1.5388 0.8884 7.5577", "C 0.0000 0.0000 1.8885", "C 0.0000 0.0000 6.9268", "C 0.0000 1.7768 4.4143", "C 1.5388 0.8884 9.4526"], "static_permittivity_in_r2SCAN_xx_yy_zz": [9.7, 9.7, 10.4], "supercells": {"small": {"atoms": 96, "nearest_image_Å": 10.7}, "main": {"atoms": 160, "nearest_image_Å": 12.3, "matrix": [[0, 4, 0], [2, -1, -1], [-5, -2, 0]], "k_point": [0.188, 0.145, 0.25]}, "large": {"atoms": 320, "nearest_image_Å": 15.9}}}, "run_times": ["search of many r²SCAN relaxations, four at a time, in the small cell, 5 runs (96 atoms): 835 to 1,590 s each on 16 vCPUs (AMD EPYC).", "r²SCAN relaxation, in the main cell, 10 runs: 28 to 241 s each on 8 vCPUs (AMD EPYC).", "HSE06 band edges, in the primitive cell (8 atoms): 8 s on 32 vCPUs (AMD EPYC).", "r²SCAN band edges, in the primitive cell, 2 runs (8 atoms): 6 to 10 s each on 32 vCPUs (AMD EPYC).", "HSE06 relaxation, in the main cell, 6 runs: 5 to 12 s each on one H100.", "r²SCAN single point, in the main cell on 2×2×2 k-points, 12 runs: 31 to 126 s each on 16 vCPUs (AMD EPYC).", "r²SCAN single point, in the main cell, 5 runs: 24 to 48 s each on 8 vCPUs (AMD EPYC).", "r²SCAN relaxation, in the large cell: 31 s on 32 vCPUs (AMD EPYC).", "r²SCAN relaxation, in the large cell, 2 runs: 4 to 7 s each on one H100."]}